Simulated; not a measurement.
{"formula": "MgZnTe2", "space_group": "P3m1", "property": "Bader charges", "method": {"name": "r²SCAN+rVV10, with Bader's analysis of the density", "program": "our DFT code", "known_error": "In our tests on over 100 crystals, our DFT code's and VASP's mean charges of an element differed by 0.01 e in the median, and by about 0.3 e at most, in perchlorates, where our DFT code's match a calculation with all the electrons."}, "notes": ["Sites are numbered by element in the order of the structure's list, and are given only where an element's atoms differ by 0.05 e or more.", "A Bader charge is not an oxidation state: in a salt it's usually smaller, and in an alloy it also counts how the atoms share the space.", "Our own script averages the atoms' charges, and gives any maximum of the density on a bond between two like atoms of a non-metal or metalloid to those atoms.", "The values leave out spin–orbit coupling.", "The remaining notes are on the crystal's structure and ground state.", "The gap in r²SCAN+rVV10 is typically 20 to 30% too narrow, by our tests.", "With spin–orbit coupling a gap in r²SCAN+rVV10 is usually too narrow, so it needn't be nearer the real one than the gap without."], "caution": "The crystal's structure or ground state is in some doubt; see the notes after the results.", "values": {"mean_charges_e": {"Mg": 1.6, "Zn": 0.63, "Te": -1.12}, "charges_of_unlike_sites_e": {"Te1": -0.87, "Te2": -1.36}, "mean_basin_volumes_Å3": {"Mg": 7.4, "Zn": 17.3, "Te": 49.1}}, "structure": {"cell": {"a": 4.411, "c": 7.3}, "sites": [["Mg", "1a", 0, 0, 0], ["Zn", "1b", "1/3", "2/3", 0.4986], ["Te", "1a", 0, 0, 0.3829], ["Te", "1b", "1/3", "2/3", 0.8605]], "relaxed_in": "r²SCAN+rVV10", "starting_structure": "a calculated one from the Alexandria database"}, "ground_state": {"method": "r²SCAN+rVV10", "program": "our DFT code", "energy_above_hull_meV_per_atom": 27, "magnetic_order": "none"}, "notes_on_the_results": {"notes": ["The remaining notes are on the crystal's structure and ground state.", "Another structure of this formula, one from Alexandria in space group I-42d, lies 11 meV per atom below the crystal."]}, "run_times": {"this_property": ["Our DFT code, r²SCAN+rVV10 single point with Bader charges (4 atoms, 375 k-points): 16 s on 4 vCPUs (AMD EPYC)."]}}